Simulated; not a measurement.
{"formula": "CaNi2As2", "space_group": "I4/mmm", "property": "vacancy", "of": {"defect": "Ca vacancy", "charge": 0}, "method": {"name": "r²SCAN supercell, relaxed in a fixed cell", "program": "dft", "known_error": "In 25 pure metals the vacancy's energy was 0.3 eV from the measured one on average and up to 1.1 eV off; no alloy or metallic compound was checked, and of magnetic compounds only two oxides, whose O vacancies were 0.3 and 0.9 eV too high."}, "notes": ["It is in a supercell of 60 atoms that repeats every 9.9 Å.", "In the compound the chemical potential of Ca is at most its element's, and wherever it is lower, the vacancy costs less by as much."], "values": {"formation_energy_with_its_atom_put_in_its_element_eV": 3.19, "the_same_with_no_atom_moved_eV": 3.29, "element_as": "fcc Ca (space group Fm-3m)", "change_of_net_moment_muB": 0.0}, "structure": {"cell": {"a": 4.055, "c": 9.935}, "sites": [["Ca", "2a", 0, 0, 0], ["Ni", "4d", 0, 0.5, 0.25], ["As", "4e", 0, 0, 0.3678]], "relaxed_in": "r²SCAN", "starting_structure": "a calculated one from the Materials Project"}, "ground_state": {"method": "r²SCAN", "program": "dft", "energy_above_hull_meV_per_atom": 0, "magnetic_order": "none"}, "notes_on_the_results": {"notes": ["Relaxing moves the nearest atoms: 10 As by 0.04 Å inwards on average; 8 Ni by 0.03 Å outwards.", "A learned potential (PET-OMat) gave DFT its first guess, and found no other low minimum by pushing the atoms around this vacancy."]}, "run_times": {"this_property": ["The learned potential PET-OMat, relaxations of a supercell with a vacancy (59 atoms, 1 defect position): 44 s on 16 vCPUs (AMD EPYC).", "r²SCAN relaxation in a fixed cell, 2 runs (16 k-points, 4 steps): 25 s (59 atoms) and 26 s (60 atoms) on 16 vCPUs (AMD EPYC).", "r²SCAN single point, 4 runs (59 atoms): from 16 s (16 k-points) to 84 s (144 k-points) on 16 vCPUs (AMD EPYC), summing to 3.0 min.", "r²SCAN single point, 2 runs (5 atoms): 7 s (192 k-points) and 13 s (1,728 k-points) on 4 vCPUs (AMD EPYC).", "Together these used 75 vCPU-minutes.", "Its runs, timed or not, include those on the perfect crystal, but not any shared ones behind its element's energy."]}}